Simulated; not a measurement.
{"subject": "A step of wet etching: the Si–O bond of Si(CH₃)₂(OH)–OH, attacked in water by H₃PO₄, with 3 further water molecules", "context": "The cluster is a free molecule that stands for one site of a low-k organosilicate, with no lattice to hold it. The etchant is met in hot phosphoric acid. Clusters and etchants are crossed systematically, so this needn't be a workable etch, and one step's rate isn't a film's etch rate.", "cluster_smiles": "C[Si:1](C)(O)[OH:2]", "etchant_smiles": "[OH:3]P(O)(O)=O", "numbered_atoms": "1 is the centre, 2 leaves it, and 3 or an atom like it attacks. Protons on N, O, S and halogens are free to move, so the names are of the starting forms.", "total_charge": 0, "method": {"search": "A learned potential (OrbMol-v2), with a correction for the solvent that we fitted to DFT, searched at random for the complexes, intermediates and saddles, with protons passing directly or by way of the other molecules. It kept only paths on which the named etchant breaks the named bond, though a water may bind the centre too, and which leave the cluster's other bonds whole. So an attack by another of the molecules, on another bond or on a capping group may be faster. Most of that search ran on a quicker network that we taught to copy the potential, which then refined the lowest. All structures are closed shells, so no path by way of radicals, or of the solid's own electrons and holes, was searched.", "structures_and_vibrations": "B3LYP-D4 in PySCF, in a C-PCM continuum of water with SMD's radii (but at least 2 Å for metals), then converged the lowest candidates, followed each saddle downhill to both its ends by relaxations in short steps, and gave the vibrations, by differences of its forces. Its basis is def2-SVP on H to F, and def2-TZVP on heavier atoms without the main groups' f functions, with diffuse functions on N, chalcogens and halogens. Every structure, vibration and energy here is from DFT or beyond. ", "energies": "Final energies are single points by PySCF, in the def2-TZVPD basis with density fitting, in SMD's continuum of water at 25 °C, with SMD18's radii for Br and I and at least 2 Å for each metal. Elements past Kr have def2's scalar-relativistic core potentials, and there is no other relativity, no spin–orbit coupling and no counterpoise correction. The second continuum is C-PCM, with 1.2 times the van der Waals radii (1.32 Å for H, and at least 2.4 Å for metals) and no surface tensions. The values in a vacuum are on the same structures. There most ions with two or more negative charges don't bind their last electrons, which only the basis holds in. CCSD(T) is a composite estimate of its basis limit in a vacuum, with ωB97M-V's solvation energy added: Hartree–Fock in quadruple zeta, MP2's correlation extrapolated from triple and quadruple zeta (both by PySCF), and Psi4's DLPNO-CCSD(T) less its local MP2 in triple zeta, with its normal cut-offs, but for a tight one on pairs and looser ones on triples. The bases are jun-cc-pV(n+d)Z for H, B to F and Al to Cl, cc-pwCVnZ for the d block, and aug-cc-pwCVnZ less its highest diffuse shell for the heavier p block, with core potentials from Cu on. The d block's outer cores and the heavier p block's d shells are correlated, and other cores are frozen. On 14 small reactions of ours, the local approximation was 0.014 eV (0.6% of their mean size) from canonical CCSD(T) on average, and at most 0.04 eV (3%), and bound every complex a little too weakly.", "charges_and_bond_orders": "Charges, Wiberg's bond orders (both in intrinsic atomic orbitals) and frontier levels are ωB97M-V's in SMD. Atoms are numbered by their lines in that point's own structure, and angles are in degrees.", "free_energies": "A free energy adds to each method's energy the zero-point and thermal terms of a rigid rotor and harmonic oscillator, with Grimme's free-rotor entropy for soft modes, at 1 mol/L. Each state is the lowest arrangement that was found for it, with no symmetry number or entropy of conformers, so values are for one bond. Changes of conformer and of hydrogen bonds, the moves of protons away from an intermediate's centre or within the reactants' and products' complexes, and a metal's uptake of water are all taken to be fast.", "barriers_and_rates": "The barrier is the largest rise in free energy along the path, from the separate reactants, their complex, or any intermediate that is reached before that rise's top. B3LYP-D4, with estimated thermal terms, judges which minima off the path are so reached. But where such a minimum seemed deep enough to raise the barrier, and its way in lay within about 30 kJ/mol of that top, ωB97M-V at 25 °C settles it for all methods. Every method's barrier is along the path that is lowest by ωB97M-V, which needn't be its own lowest. Rates are Eyring's, with no tunnelling or recrossing. The continuum is that of pure water at 25 °C at every temperature, which is a rough stand-in for a hot or concentrated bath, and its own entropy is counted in the energy. Bringing molecules together costs a gas's entropy here, so a barrier from the separate reactants probably grows too fast with temperature, by roughly 15 kJ/mol in 100 K, and these rates give no reliable activation energy."}, "known_errors": "These calculations missed their check against measurements, in every method. On 31 measured rates of molecules in water, ωB97M-V's barriers are 13 kJ/mol (17%) off on average, which is over a hundredfold in rate. It orders 49 of 53 clearly different pairs of molecules' rates rightly, but its differences are about as far off as the measured ones are large. Against 19 etch rates of Si, Ge and their compounds, each taken as one site's barrier, it's 27 kJ/mol (30%) off, and orders only 16 of 21 clear pairs rightly, so it doesn't predict selectivities. Its 22 activation energies are 30 kJ/mol (51%) too low on average. No molecule tested an oxidation, fluoride's attack on Si, or any bond of Si or Ge but Si–O, and nothing tested HfO₂, ZrO₂, a low-k film or any III–V compound but AlN. For Si–O bonds, ωB97M-V's barriers are 13 kJ/mol (19%) too high on average for four methylsiloxanes with H₃O⁺ and OH⁻, but 30 (30%) too low against six etch rates of silica. In our own tests, three new searches in place of the one, with an earlier and less thorough way of following them up, moved 102 barriers by 4 kJ/mol (6%) on average, 13 of them by over 10, and by at most 26. Converging and vibrating the structures again in a triple-zeta basis on every atom moved 21 smaller cases' barriers by 1.2 kJ/mol (1.4%) on average, and by at most 4. The forces leave out the grid's response. Adding it, on a finer grid, moved 34 structures' free energies by 0.3 kJ/mol on average (0.4% of a typical barrier), and by at most 3.", "separate_reactants": {"about": "The zero of every level is the cluster alone at 1 mol/L, and the etchant together with its waters at 1 mol/L, each in the continuum.", "cluster": {"centre": "Si2", "centre's_charge": 1.74, "centre's_neighbours": [{"atoms": "Si2–O5", "group": "OH, which leaves", "length_ang": 1.668, "bond_order": 0.74, "charge": -0.92, "hydrogen_bonds_accepted": 0}, {"atoms": "Si2–C1", "group": "CH₃", "length_ang": 1.849, "bond_order": 0.83, "charge": -0.93, "angle_from_the_leaving_atom": 106}, {"atoms": "Si2–C3", "group": "CH₃", "length_ang": 1.857, "bond_order": 0.8, "charge": -0.94, "angle_from_the_leaving_atom": 110}, {"atoms": "Si2–O4", "group": "OH", "length_ang": 1.668, "bond_order": 0.74, "charge": -0.92, "hydrogen_bonds_accepted": 0, "angle_from_the_leaving_atom": 110}], "highest_filled_eV": -10.526, "lowest_empty_eV": 0.818}, "etchant_with_its_waters": {"molecules": "H₃PO₄ + 3 H₂O", "highest_filled_eV": -11.023, "imaginary_modes_counted_as_real_per_cm": ["14i"]}}, "mechanism": "direct: no adduct of the new group was found to lie on the path", "lowest_path_found": [{"point": "the reactants' complex", "molecules": "SiC₂H₈O₂ + H₃PO₄ + 3 H₂O", "free_energy_at_25_C_kJ_per_mol": {"ωB97M-V": 14.6, "PBE0-D3(BJ)": 6.1, "r²SCAN-D4": 7.2, "LC-ωPBE-D3(BJ)": 12.9, "ωB97M-V in C-PCM": 11.2}, "energy_without_thermal_terms_by_ωB97M-V_kJ_per_mol": -47.9, "centre": "Si2", "centre's_charge": 1.71, "centre's_neighbours": [{"atoms": "Si2–O5", "group": "OH, which leaves", "length_ang": 1.674, "bond_order": 0.71, "charge": -0.88, "hydrogen_bonds_accepted": 1}, {"atoms": "Si2–C1", "group": "CH₃", "length_ang": 1.852, "bond_order": 0.84, "charge": -0.93, "angle_from_the_leaving_atom": 109}, {"atoms": "Si2–C3", "group": "CH₃", "length_ang": 1.847, "bond_order": 0.84, "charge": -0.92, "angle_from_the_leaving_atom": 107}, {"atoms": "Si2–O4", "group": "OH", "length_ang": 1.673, "bond_order": 0.71, "charge": -0.88, "hydrogen_bonds_accepted": 1, "angle_from_the_leaving_atom": 108}]}, {"point": "saddle 1", "what": "Between the two ends of its descents, Si2–O10 forms, Si2–O5 breaks, H27 moves from O12 to O5 and H28 moves from O13 to O12.", "unstable_mode_per_cm": "96i", "that_mode_mostly_changes": ["Si2–O10"], "free_energy_at_25_C_kJ_per_mol": {"ωB97M-V": 90.1, "PBE0-D3(BJ)": 89.8, "r²SCAN-D4": 86.5, "LC-ωPBE-D3(BJ)": 93.3, "ωB97M-V in C-PCM": 92.9}, "energy_without_thermal_terms_by_ωB97M-V_kJ_per_mol": 22.4, "centre": "Si2", "centre's_charge": 1.68, "centre's_neighbours": [{"atoms": "Si2–O5", "group": "OH₂, which leaves", "length_ang": 1.818, "bond_order": 0.49, "charge": -0.71, "hydrogen_bonds_accepted": 0}, {"atoms": "Si2–C1", "group": "CH₃", "length_ang": 1.848, "bond_order": 0.85, "charge": -0.91, "angle_from_the_leaving_atom": 98}, {"atoms": "Si2–C3", "group": "CH₃", "length_ang": 1.854, "bond_order": 0.84, "charge": -0.91, "angle_from_the_leaving_atom": 97}, {"atoms": "Si2–O4", "group": "OH", "length_ang": 1.66, "bond_order": 0.76, "charge": -0.88, "hydrogen_bonds_accepted": 1, "angle_from_the_leaving_atom": 94}, {"atoms": "Si2–O10", "group": "O(P)", "length_ang": 2.464, "bond_order": 0.16, "charge": -1.06, "hydrogen_bonds_accepted": 0, "angle_from_the_leaving_atom": 176}], "other_changing_bonds": [{"atoms": "O5–H27", "length_ang": 1.075, "bond_order": 0.57}, {"atoms": "O12–H27", "length_ang": 1.411, "bond_order": 0.26}]}, {"point": "the products' complex", "molecules": "SiC₂H₉PO₅ + 4 H₂O", "free_energy_at_25_C_kJ_per_mol": {"ωB97M-V": 4.7, "PBE0-D3(BJ)": -3.7, "r²SCAN-D4": -3.3, "LC-ωPBE-D3(BJ)": 2.8, "ωB97M-V in C-PCM": -0.7}, "energy_without_thermal_terms_by_ωB97M-V_kJ_per_mol": -60.5, "centre": "Si2", "centre's_charge": 1.72, "centre's_neighbours": [{"atoms": "Si2–O5", "group": "OH₂, which leaves", "length_ang": 3.645, "bond_order": 0, "charge": -0.78, "hydrogen_bonds_accepted": 1}, {"atoms": "Si2–C1", "group": "CH₃", "length_ang": 1.847, "bond_order": 0.83, "charge": -0.93}, {"atoms": "Si2–C3", "group": "CH₃", "length_ang": 1.842, "bond_order": 0.85, "charge": -0.92}, {"atoms": "Si2–O4", "group": "OH", "length_ang": 1.656, "bond_order": 0.77, "charge": -0.9, "hydrogen_bonds_accepted": 1}, {"atoms": "Si2–O10", "group": "O(P)", "length_ang": 1.695, "bond_order": 0.63, "charge": -0.97, "hydrogen_bonds_accepted": 0}]}], "barrier": {"at_25_C_kJ_per_mol": {"ωB97M-V": 90.1, "PBE0-D3(BJ)": 89.8, "r²SCAN-D4": 86.5, "LC-ωPBE-D3(BJ)": 93.3, "ωB97M-V in C-PCM": 92.9}, "range_over_the_methods_kJ_per_mol": 6.8, "that_range_as_percent_of_ωB97M-V's_barrier": 8, "by_ωB97M-V_it_runs": "from the separate reactants to saddle 1", "its_parts_by_ωB97M-V_kJ_per_mol": {"energy_in_a_vacuum": -51.4, "the_continuum": 73.8, "zero_point_energy": 11.3, "thermal_enthalpy": -3.1, "minus_T_times_entropy": 59.5}, "the_same_rise_by_the_structures'_B3LYP-D4_kJ_per_mol": 88.6}, "rates": [{"celsius": 25, "barrier_by_ωB97M-V_kJ_per_mol": 90.1, "log10_of_the_rate_per_second_with_1_mol_per_L_of_etchant": {"ωB97M-V": -3.0, "PBE0-D3(BJ)": -2.9, "r²SCAN-D4": -2.4, "LC-ωPBE-D3(BJ)": -3.5, "ωB97M-V in C-PCM": -3.5}, "log10_of_the_dilute_rate_constant_from_the_separate_reactants_by_ωB97M-V_L_per_mol_s": -3.0}, {"celsius": 80, "barrier_by_ωB97M-V_kJ_per_mol": 101.4, "log10_of_the_rate_per_second_with_1_mol_per_L_of_etchant": {"ωB97M-V": -2.1, "PBE0-D3(BJ)": -2.1, "r²SCAN-D4": -1.6, "LC-ωPBE-D3(BJ)": -2.6, "ωB97M-V in C-PCM": -2.5}}, {"celsius": 160, "barrier_by_ωB97M-V_kJ_per_mol": 117.9, "log10_of_the_rate_per_second_with_1_mol_per_L_of_etchant": {"ωB97M-V": -1.3, "PBE0-D3(BJ)": -1.2, "r²SCAN-D4": -0.8, "LC-ωPBE-D3(BJ)": -1.6, "ωB97M-V in C-PCM": -1.6}}], "net_reaction": {"about": "That bond's reaction with the neutral reagent, between separate molecules in the continuum with no explicit water, each at 1 mol/L but for water, which is pure. Against eight measured equilibria, ωB97M-V's net reactions are 28 kJ/mol (109%) too favourable for the four in which HF replaces a borate's OH, and 6 (47%) off on average for the rest.", "smiles": "C[Si](C)(O)O + O=P(O)(O)O >> C[Si](C)(O)OP(=O)(O)O + O", "free_energy_at_25_C_kJ_per_mol": {"ωB97M-V": -2.1, "PBE0-D3(BJ)": -4.0, "r²SCAN-D4": -1.4, "LC-ωPBE-D3(BJ)": -5.0, "CCSD(T)": -3.0, "ωB97M-V in C-PCM": -2.9}, "energy_without_thermal_terms_by_ωB97M-V_kJ_per_mol": -22.5}, "other_saddles_or_held_points": {"about": "These are the structures' own B3LYP-D4 energies, with no thermal terms, above the reactants' complex. None is on the paths above.", "list": [{"between": ["the reactants' complex", "an adduct"], "is_a_saddle": true, "energy_kJ_per_mol": 82.1, "changing_bonds_ang": ["Si–O 2.36"]}, {"between": ["the reactants' complex", "an adduct"], "is_a_saddle": true, "energy_kJ_per_mol": 84.2, "changing_bonds_ang": ["Si–O 2.37"]}, {"between": ["the reactants' complex", "an adduct"], "is_a_saddle": true, "energy_kJ_per_mol": 105.0, "changing_bonds_ang": ["Si–O 2.26", "O–H 1.05", "O–H 1.48"]}, {"between": ["the products' complex", "an adduct"], "is_a_saddle": true, "energy_kJ_per_mol": 108.6, "changing_bonds_ang": ["Si–O 2.50", "O–H 1.09", "O–H 1.36"]}]}, "starts_in_the_search": 9463, "series": ["Si–OH, with OH or CH₃ on the centre, in which what changes is the number of CH₃ groups on the centre", "Si(CH₃)₂(OH)–OH with each etchant"], "structures_ang": {"the separate cluster": ["C 1.542 0.029 0.908", "Si 0.007 0.351 -0.070", "C -1.054 -1.139 -0.388", "O 0.514 1.004 -1.518", "O -0.861 1.484 0.795", "H 1.293 -0.378 1.901", "H 2.119 0.958 1.053", "H 2.187 -0.698 0.390", "H -1.390 -1.589 0.561", "H -0.496 -1.903 -0.954", "H -1.950 -0.868 -0.972", "H -0.137 1.092 -2.231", "H -1.775 1.659 0.525"], "the reactants' complex": ["C -0.509 0.172 2.588", "Si 0.662 0.662 1.240", "C 2.113 1.693 1.733", "O -0.164 1.529 0.072", "O 1.279 -0.712 0.510", "O -0.031 -0.682 -3.200", "P 1.243 0.207 -2.991", "O 0.786 1.580 -2.360", "O 2.174 -0.509 -1.936", "O 1.959 0.423 -4.266", "O -1.685 -1.353 -1.384", "O -2.786 0.929 -0.219", "O -0.367 -2.862 0.554", "H -1.333 -0.438 2.185", "H 0.011 -0.419 3.360", "H -0.944 1.062 3.070", "H 2.739 1.163 2.468", "H 2.736 1.923 0.853", "H 1.783 2.645 2.178", "H -1.136 1.358 -0.020", "H 0.721 -1.530 0.543", "H -0.651 -0.909 -2.409", "H 0.402 1.563 -1.424", "H 1.823 -0.607 -0.991", "H -1.278 -1.893 -0.672", "H -2.108 -0.585 -0.940", "H -3.313 1.491 -0.809", "H -3.304 0.853 0.599", "H -0.803 -3.032 1.405", "H -0.023 -3.721 0.262"], "saddle 1": ["C 1.647 0.361 -2.626", "Si 0.712 0.588 -1.048", "C 1.576 0.558 0.592", "O -0.919 0.282 -1.093", "O 0.505 2.392 -1.141", "O 0.005 -2.664 1.512", "P -0.009 -2.738 0.021", "O -1.494 -2.401 -0.542", "O 0.237 -4.284 -0.344", "O 0.883 -1.858 -0.802", "O -1.134 -0.660 2.961", "O -0.549 3.408 0.865", "O -2.105 1.289 1.274", "H 1.102 0.837 -3.458", "H 2.628 0.856 -2.540", "H 1.807 -0.697 -2.868", "H 0.898 0.200 1.380", "H 2.438 -0.123 0.554", "H 1.934 1.561 0.869", "H -1.846 0.920 0.402", "H 0.097 2.764 -1.942", "H -1.223 -0.647 -1.041", "H -2.225 -2.705 0.022", "H 0.337 -4.457 -1.296", "H -0.734 -1.391 2.423", "H -1.824 -1.086 3.491", "H 0.074 2.878 -0.285", "H -1.147 2.662 1.170", "H 0.102 3.540 1.572", "H -1.775 0.615 1.919"], "the products' complex": ["C 2.279 0.212 0.302", "Si 0.749 0.703 1.214", "C 0.888 0.751 3.050", "O 0.172 2.166 0.695", "O -0.082 2.257 -1.977", "O -0.989 -0.301 -1.599", "P -1.489 -0.750 -0.263", "O -1.811 -2.272 -0.183", "O -2.841 -0.099 0.172", "O -0.447 -0.449 0.872", "O -2.585 2.344 0.965", "O 0.006 -3.794 -1.148", "O 1.052 -1.807 -2.661", "H 3.115 0.880 0.565", "H 2.566 -0.820 0.557", "H 2.121 0.270 -0.787", "H -0.069 1.049 3.506", "H 1.166 -0.241 3.442", "H 1.661 1.473 3.359", "H 0.161 2.315 -0.291", "H 0.747 2.232 -2.477", "H -0.420 1.330 -1.983", "H -1.100 -2.907 -0.575", "H -2.784 0.873 0.491", "H -1.601 2.429 0.973", "H -2.863 2.464 1.887", "H -0.351 -4.490 -1.722", "H 0.481 -3.164 -1.753", "H 0.372 -1.179 -2.316", "H 1.896 -1.476 -2.315"]}, "run_times": ["search by a learned potential (OrbMol-v2) plus a model of solvation (30 atoms): 698 s on 32 vCPUs (AMD EPYC).", "convergence of saddles, with the descents to their ends, by B3LYP-D4 in C-PCM water, in PySCF, 6 runs (30 atoms): 620 to 2,590 s each on 8 vCPUs (AMD EPYC).", "relaxation of the lowest candidates by B3LYP-D4 in C-PCM water, in PySCF, 3 runs (18 to 30 atoms): 246 to 634 s each on 8 vCPUs (AMD EPYC).", "vibrations by B3LYP-D4 in C-PCM water, in PySCF, 3 runs (30 atoms): 774 to 1,150 s each on 32 vCPUs (AMD EPYC).", "def2-TZVPD single points in PySCF, in four functionals in SMD water, and in ωB97M-V also in C-PCM and a vacuum, 5 runs (30 atoms): 585 to 701 s each on 8 vCPUs (AMD EPYC).", "search by a learned potential (OrbMol-v2) plus a model of solvation, 3 runs (13 to 18 atoms): 90 to 428 s each on 16 vCPUs (AMD EPYC, Intel Xeon).", "relaxation of the lowest candidates by B3LYP-D4 in C-PCM water, in PySCF, 4 runs (3 to 17 atoms): 17 to 276 s each on 4 vCPUs (AMD EPYC).", "vibrations by B3LYP-D4 in C-PCM water, in PySCF, 3 runs (3 to 13 atoms): 7 to 189 s each on 4 vCPUs (AMD EPYC).", "vibrations by B3LYP-D4 in C-PCM water, in PySCF, 2 runs (17 to 18 atoms): 212 to 224 s each on 16 vCPUs (AMD EPYC).", "search by a learned potential (OrbMol-v2) plus a model of solvation, 2 runs (3 to 8 atoms): 10 to 161 s each on 4 vCPUs (AMD EPYC).", "def2-TZVPD single points in PySCF, in four functionals in SMD water, and in ωB97M-V also in C-PCM and a vacuum, 5 runs (3 to 18 atoms): 18 to 377 s each on 4 vCPUs (AMD EPYC)."]}